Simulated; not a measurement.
{"material": "amorphous Sn₀.₉Hf₀.₁O₁.₂₂N₀.₅₂ on GaN", "family": "amorphous insulators on GaN and silicon carbide", "design": {"channel": "GaN", "host": "Sn", "guest": "Hf", "share": 0.1, "nitrogen": 0.3}, "what": "one periodic stack of amorphous Sn₀.₉Hf₀.₁O₁.₂₂N₀.₅₂ and GaN(0001), with two interfaces", "formula": "Ga120Hf4Sn38H18N144O57", "method": "Quenched from the melt with the learned potential PET-MAD, and partly relaxed in r²SCAN with the channel's inner planes held. The barriers use this stack's line-up, HSE06 edges for the channel, and dielectric-dependent PBE0 edges for the vibrating glass. The channel is two mirrored halves, whose backs are capped with hydrogen and face each other across a gap.", "check_against_measurements": {"summary": "Barriers for holes were compared with 18 photoemission values from three groups, mostly of simple oxides on GaN. A change of insulator within one group's values was 0.63 eV off, against 1.03 eV for predicting no change, but among the metal oxides alone it was hardly better than predicting no change. Barriers for electrons failed the same check (1.6 eV off, no better than no change), and oxynitrides, the interface's own dipole and the other properties are unchecked.", "properties": {"barrier for holes": {"bar": "missed, with an error in a change of 0.63 eV, where 0.5 was allowed and predicting no change gives 1.03", "least_change_taken_as_resolved": "0.65 eV"}}, "failed": {"barrier for electrons": "an error in a change of 1.63 eV, against a bar of 0.50 and 1.60 for predicting no change"}}, "caveats": ["The hybrid's gaps of these glasses can miss those of real films by about 2 eV either way. Silica's is 9.9 eV against a measured 8.9 (Afanas'ev and Stesmans, 2000), and MgO's barriers on GaN are 2.3 eV for holes and 0.1 for electrons, against a measured 1.2 and 2.8 (Supardan and colleagues, 2019)."], "caution": "Some of these results are doubtful; see the notes after them.", "quench_ps": 13.8, "barriers_ev": {"electrons": -0.34, "holes": -0.313}, "r2scan_gap_at_one_k_point_ev": 0.591, "largest_force_left_ev_angstrom": 0.096, "structure_from_learned_potential": {"lattice_angstrom": [[9.567, 5.524, 0.0], [-9.567, 5.524, 0.0], [0.0, 0.0, 47.176]], "sites_fractional": [["Ga", 0.0013, 0.5024, 0.5946], ["Ga", 0.1665, 0.8357, 0.5944], ["Ga", 0.0054, 0.0063, 0.594], ["Ga", 0.1686, 0.3363, 0.5961], ["Ga", 0.3318, 0.6673, 0.5953], ["Ga", 0.3374, 0.1703, 0.5973], ["Ga", 0.5003, 0.5079, 0.5954], ["Ga", 0.6733, 0.8371, 0.5905], ["Ga", 0.5016, 0.0022, 0.5935], ["Ga", 0.6678, 0.3386, 0.5949], ["Ga", 0.8357, 0.6694, 0.5934], ["Ga", 0.8363, 0.1708, 0.593], ["N", 0.1674, 0.6683, 0.5812], ["N", 0.3358, 0.0032, 0.5816], ["N", 0.1723, 0.1722, 0.5816], ["N", 0.333, 0.5032, 0.5817], ["N", 0.5007, 0.8335, 0.5814], ["N", 0.5013, 0.3394, 0.5821], ["N", 0.6685, 0.6673, 0.5804], ["N", 0.8396, 0.0071, 0.5799], ["N", 0.6676, 0.1705, 0.5818], ["N", 0.8352, 0.5026, 0.581], ["N", 0.0007, 0.8369, 0.5809], ["N", 0.0026, 0.3364, 0.5813], ["Ga", 0.1668, 0.6667, 0.5397], ["Ga", 0.3333, 0.001, 0.5399], ["Ga", 0.1682, 0.168, 0.5402], ["Ga", 0.3331, 0.5001, 0.54], ["Ga", 0.499, 0.8327, 0.5394], ["Ga", 0.4995, 0.3337, 0.5404], ["Ga", 0.6665, 0.6654, 0.539], ["Ga", 0.8353, 0.0016, 0.5387], ["Ga", 0.6667, 0.1675, 0.5396], ["Ga", 0.8336, 0.5, 0.5395], ["Ga", 0.0003, 0.834, 0.5395], ["Ga", 0.0012, 0.3341, 0.5397], ["N", 0.0, 0.5, 0.5261], ["N", 0.1667, 0.8333, 0.5261], ["N", 0.0, 0.0, 0.5261], ["N", 0.1667, 0.3333, 0.5261], ["N", 0.3333, 0.6667, 0.5261], ["N", 0.3333, 0.1667, 0.5261], ["N", 0.5, 0.5, 0.5261], ["N", 0.6667, 0.8333, 0.5261], ["N", 0.5, 0.0, 0.5261], ["N", 0.6667, 0.3333, 0.5261], ["N", 0.8333, 0.6667, 0.5261], ["N", 0.8333, 0.1667, 0.5261], ["Ga", 0.0, 0.5, 0.4846], ["Ga", 0.1667, 0.8333, 0.4846], ["Ga", 0.0, 0.0, 0.4846], ["Ga", 0.1667, 0.3333, 0.4846], ["Ga", 0.3333, 0.6667, 0.4846], ["Ga", 0.3333, 0.1667, 0.4846], ["Ga", 0.5, 0.5, 0.4846], ["Ga", 0.6667, 0.8333, 0.4846], ["Ga", 0.5, 0.0, 0.4846], ["Ga", 0.6667, 0.3333, 0.4846], ["Ga", 0.8333, 0.6667, 0.4846], ["Ga", 0.8333, 0.1667, 0.4846], ["N", 0.1667, 0.6667, 0.4711], ["N", 0.3333, 1.0, 0.4711], ["N", 0.1667, 0.1667, 0.4711], ["N", 0.3333, 0.5, 0.4711], ["N", 0.5, 0.8333, 0.4711], ["N", 0.5, 0.3333, 0.4711], ["N", 0.6667, 0.6667, 0.4711], ["N", 0.8333, 1.0, 0.4711], ["N", 0.6667, 0.1667, 0.4711], ["N", 0.8333, 0.5, 0.4711], ["N", 0.0, 0.8333, 0.4711], ["N", 1.0, 0.3333, 0.4711], ["Ga", 0.1667, 0.6667, 0.4296], ["Ga", 0.3333, 1.0, 0.4296], ["Ga", 0.1667, 0.1667, 0.4296], ["Ga", 0.3333, 0.5, 0.4296], ["Ga", 0.5, 0.8333, 0.4296], ["Ga", 0.5, 0.3333, 0.4296], ["Ga", 0.6667, 0.6667, 0.4296], ["Ga", 0.8333, 1.0, 0.4296], ["Ga", 0.6667, 0.1667, 0.4296], ["Ga", 0.8333, 0.5, 0.4296], ["Ga", 0.0, 0.8333, 0.4296], ["Ga", 1.0, 0.3333, 0.4296], ["N", 0.0, 0.5, 0.416], ["N", 0.1667, 0.8333, 0.416], ["N", 0.0, 0.0, 0.416], ["N", 0.1667, 0.3333, 0.416], ["N", 0.3333, 0.6667, 0.416], ["N", 0.3333, 0.1667, 0.416], ["N", 0.5, 0.5, 0.416], ["N", 0.6667, 0.8333, 0.416], ["N", 0.5, 0.0, 0.416], ["N", 0.6667, 0.3333, 0.416], ["N", 0.8333, 0.6667, 0.416], ["N", 0.8333, 0.1667, 0.416], ["Ga", 0.0, 0.5, 0.3745], ["Ga", 0.1667, 0.8333, 0.3745], ["Ga", 0.0, 0.0, 0.3745], ["Ga", 0.1667, 0.3333, 0.3745], ["Ga", 0.3333, 0.6667, 0.3745], ["Ga", 0.3333, 0.1667, 0.3745], ["Ga", 0.5, 0.5, 0.3745], ["Ga", 0.6667, 0.8333, 0.3745], ["Ga", 0.5, 0.0, 0.3745], ["Ga", 0.6667, 0.3333, 0.3745], ["Ga", 0.8333, 0.6667, 0.3745], ["Ga", 0.8333, 0.1667, 0.3745], ["N", 0.1667, 0.6667, 0.361], ["N", 0.3333, 1.0, 0.361], ["N", 0.1667, 0.1667, 0.361], ["N", 0.3333, 0.5, 0.361], ["N", 0.5, 0.8333, 0.361], ["N", 0.5, 0.3333, 0.361], ["N", 0.6667, 0.6667, 0.361], ["N", 0.8333, 1.0, 0.361], ["N", 0.6667, 0.1667, 0.361], ["N", 0.8333, 0.5, 0.361], ["N", 0.0, 0.8333, 0.361], ["N", 1.0, 0.3333, 0.361], ["H", 0.3333, 1.0, 0.3393], ["H", 0.1667, 0.1667, 0.3393], ["H", 0.3333, 0.5, 0.3393], ["H", 0.5, 0.8333, 0.3393], ["H", 0.6667, 0.6667, 0.3393], ["H", 0.6667, 0.1667, 0.3393], ["H", 0.8333, 0.5, 0.3393], ["H", 0.0, 0.8333, 0.3393], ["H", 1.0, 0.3333, 0.3393], ["Ga", 0.9996, 0.4997, 0.9994], ["Ga", 0.1642, 0.8301, 0.9998], ["Ga", 0.9907, 0.9918, 0.0003], ["Ga", 0.1639, 0.3253, 0.0003], ["Ga", 0.3297, 0.6591, 0.9982], ["Ga", 0.3343, 0.1637, 0.0021], ["Ga", 0.4979, 0.4958, 0.0006], ["Ga", 0.6643, 0.8277, 0.0014], ["Ga", 0.4969, 0.9982, 0.9992], ["Ga", 0.6641, 0.3341, 0.001], ["Ga", 0.8307, 0.6643, 0.9981], ["Ga", 0.8278, 0.1643, 0.0019], ["N", 0.1668, 0.6631, 0.0133], ["N", 0.3308, 0.9942, 0.014], ["N", 0.16, 0.1581, 0.0138], ["N", 0.3292, 0.4936, 0.0134], ["N", 0.496, 0.8289, 0.0128], ["N", 0.4979, 0.3322, 0.0152], ["N", 0.6656, 0.662, 0.0139], ["N", 0.829, 0.9976, 0.014], ["N", 0.6619, 0.1649, 0.0142], ["N", 0.8347, 0.5016, 0.0133], ["N", 0.9947, 0.8291, 0.0134], ["N", 0.999, 0.3317, 0.0132], ["Ga", 0.1671, 0.6662, 0.0545], ["Ga", 0.3331, 0.9987, 0.055], ["Ga", 0.1656, 0.1655, 0.055], ["Ga", 0.333, 0.4997, 0.0547], ["Ga", 0.4989, 0.8327, 0.0544], ["Ga", 0.5, 0.3335, 0.0557], ["Ga", 0.6671, 0.6657, 0.055], ["Ga", 0.8332, 0.9997, 0.0553], ["Ga", 0.6654, 0.1662, 0.0552], ["Ga", 0.8341, 0.501, 0.0546], ["Ga", 0.9991, 0.8324, 0.0546], ["Ga", 0.0004, 0.3339, 0.0548], ["N", 0.0, 0.5, 0.0686], ["N", 0.1667, 0.8333, 0.0686], ["N", 0.0, 0.0, 0.0686], ["N", 0.1667, 0.3333, 0.0686], ["N", 0.3333, 0.6667, 0.0686], ["N", 0.3333, 0.1667, 0.0686], ["N", 0.5, 0.5, 0.0686], ["N", 0.6667, 0.8333, 0.0686], ["N", 0.5, 0.0, 0.0686], ["N", 0.6667, 0.3333, 0.0686], ["N", 0.8333, 0.6667, 0.0686], ["N", 0.8333, 0.1667, 0.0686], ["Ga", 0.0, 0.5, 0.1101], ["Ga", 0.1667, 0.8333, 0.1101], ["Ga", 0.0, 0.0, 0.1101], ["Ga", 0.1667, 0.3333, 0.1101], ["Ga", 0.3333, 0.6667, 0.1101], ["Ga", 0.3333, 0.1667, 0.1101], ["Ga", 0.5, 0.5, 0.1101], ["Ga", 0.6667, 0.8333, 0.1101], ["Ga", 0.5, 0.0, 0.1101], ["Ga", 0.6667, 0.3333, 0.1101], ["Ga", 0.8333, 0.6667, 0.1101], ["Ga", 0.8333, 0.1667, 0.1101], ["N", 0.1667, 0.6667, 0.1237], ["N", 0.3333, 1.0, 0.1237], ["N", 0.1667, 0.1667, 0.1237], ["N", 0.3333, 0.5, 0.1237], ["N", 0.5, 0.8333, 0.1237], ["N", 0.5, 0.3333, 0.1237], ["N", 0.6667, 0.6667, 0.1237], ["N", 0.8333, 1.0, 0.1237], ["N", 0.6667, 0.1667, 0.1237], ["N", 0.8333, 0.5, 0.1237], ["N", 0.0, 0.8333, 0.1237], ["N", 1.0, 0.3333, 0.1237], ["Ga", 0.1667, 0.6667, 0.1652], ["Ga", 0.3333, 1.0, 0.1652], ["Ga", 0.1667, 0.1667, 0.1652], ["Ga", 0.3333, 0.5, 0.1652], ["Ga", 0.5, 0.8333, 0.1652], ["Ga", 0.5, 0.3333, 0.1652], ["Ga", 0.6667, 0.6667, 0.1652], ["Ga", 0.8333, 1.0, 0.1652], ["Ga", 0.6667, 0.1667, 0.1652], ["Ga", 0.8333, 0.5, 0.1652], ["Ga", 0.0, 0.8333, 0.1652], ["Ga", 1.0, 0.3333, 0.1652], ["N", 0.0, 0.5, 0.1787], ["N", 0.1667, 0.8333, 0.1787], ["N", 0.0, 0.0, 0.1787], ["N", 0.1667, 0.3333, 0.1787], ["N", 0.3333, 0.6667, 0.1787], ["N", 0.3333, 0.1667, 0.1787], ["N", 0.5, 0.5, 0.1787], ["N", 0.6667, 0.8333, 0.1787], ["N", 0.5, 0.0, 0.1787], ["N", 0.6667, 0.3333, 0.1787], ["N", 0.8333, 0.6667, 0.1787], ["N", 0.8333, 0.1667, 0.1787], ["Ga", 0.0, 0.5, 0.2202], ["Ga", 0.1667, 0.8333, 0.2202], ["Ga", 0.0, 0.0, 0.2202], ["Ga", 0.1667, 0.3333, 0.2202], ["Ga", 0.3333, 0.6667, 0.2202], ["Ga", 0.3333, 0.1667, 0.2202], ["Ga", 0.5, 0.5, 0.2202], ["Ga", 0.6667, 0.8333, 0.2202], ["Ga", 0.5, 0.0, 0.2202], ["Ga", 0.6667, 0.3333, 0.2202], ["Ga", 0.8333, 0.6667, 0.2202], ["Ga", 0.8333, 0.1667, 0.2202], ["N", 0.1667, 0.6667, 0.2338], ["N", 0.3333, 1.0, 0.2338], ["N", 0.1667, 0.1667, 0.2338], ["N", 0.3333, 0.5, 0.2338], ["N", 0.5, 0.8333, 0.2338], ["N", 0.5, 0.3333, 0.2338], ["N", 0.6667, 0.6667, 0.2338], ["N", 0.8333, 1.0, 0.2338], ["N", 0.6667, 0.1667, 0.2338], ["N", 0.8333, 0.5, 0.2338], ["N", 0.0, 0.8333, 0.2338], ["N", 1.0, 0.3333, 0.2338], ["H", 0.3333, 1.0, 0.2554], ["H", 0.1667, 0.1667, 0.2554], ["H", 0.3333, 0.5, 0.2554], ["H", 0.5, 0.8333, 0.2554], ["H", 0.6667, 0.6667, 0.2554], ["H", 0.6667, 0.1667, 0.2554], ["H", 0.8333, 0.5, 0.2554], ["H", 0.0, 0.8333, 0.2554], ["H", 1.0, 0.3333, 0.2554], ["N", 0.1638, 0.3405, 0.637], ["Sn", 0.6794, 0.9857, 0.6518], ["N", 0.9355, 0.2476, 0.8083], ["O", 0.8166, 0.2333, 0.9109], ["O", 0.799, 0.6189, 0.7482], ["O", 0.8104, 0.8474, 0.8129], ["N", 0.4634, 0.7029, 0.794], ["O", 0.1479, 0.9993, 0.6862], ["O", 0.3195, 0.9135, 0.8152], ["O", 0.0151, 0.1714, 0.6814], ["N", 0.3493, 0.5255, 0.7299], ["O", 0.8547, 0.3487, 0.6828], ["O", 0.4128, 0.0285, 0.8748], ["Sn", 0.3315, 0.4786, 0.937], ["O", 0.104, 0.6172, 0.808], ["Sn", 0.7831, 0.3648, 0.8818], ["O", 0.5579, 0.21, 0.82], ["Sn", 0.9373, 0.6074, 0.8316], ["Sn", 0.644, 0.1791, 0.9407], ["O", 0.3399, 0.3459, 0.6807], ["O", 0.588, 0.2707, 0.9047], ["Sn", 0.1827, 0.5572, 0.8823], ["O", 0.1288, 0.4009, 0.9097], ["O", 0.1424, 0.4685, 0.6862], ["Sn", 0.5012, 0.3582, 0.6548], ["Sn", 0.2745, 0.9835, 0.7172], ["Sn", 0.9889, 0.3231, 0.658], ["O", 0.1283, 0.8006, 0.9625], ["O", 0.8386, 0.6742, 0.634], ["N", 0.6617, 0.3408, 0.9619], ["O", 0.9647, 0.8057, 0.9124], ["Sn", 0.1641, 0.9549, 0.818], ["Sn", 0.1086, 0.4435, 0.8158], ["O", 0.8335, 0.5021, 0.914], ["N", 0.0955, 0.0439, 0.7872], ["Hf", 0.8361, 0.4899, 0.6616], ["O", 0.9841, 0.4827, 0.86], ["N", 0.8476, 0.8385, 0.6816], ["Sn", 0.8073, 0.4501, 0.7585], ["O", 0.5518, 0.786, 0.6704], ["Sn", 0.6186, 0.8003, 0.8221], ["N", 0.1972, 0.4052, 0.7807], ["Sn", 0.1821, 0.174, 0.6585], ["O", 0.1531, 0.6864, 0.9047], ["Sn", 0.0517, 0.9514, 0.8803], ["O", 0.6675, 0.5087, 0.6789], ["O", 0.4225, 0.3904, 0.9109], ["Sn", 0.1135, 0.4201, 0.729], ["Sn", 0.0518, 0.1975, 0.7803], ["O", 0.0038, 0.4967, 0.9591], ["Sn", 0.5068, 0.5414, 0.879], ["O", 0.5873, 0.8868, 0.8578], ["Sn", 0.3226, 0.5119, 0.6623], ["O", 0.3645, 0.1865, 0.727], ["O", 0.0321, 0.8038, 0.8489], ["Sn", 0.3222, 0.8408, 0.6534], ["O", 0.3317, 0.1613, 0.964], ["O", 0.9735, 0.9837, 0.9593], ["O", 0.8189, 0.662, 0.9575], ["N", 0.5053, 0.9962, 0.9584], ["Hf", 0.1196, 0.6982, 0.7653], ["O", 0.2437, 0.5031, 0.8477], ["O", 0.66, 0.639, 0.9102], ["O", 0.7184, 0.8563, 0.629], ["Sn", 0.512, 0.8381, 0.709], ["Sn", 0.7376, 0.2176, 0.8006], ["N", 0.6692, 0.2434, 0.7598], ["Sn", 0.8965, 0.7459, 0.7156], ["O", 0.3171, 0.6671, 0.6365], ["O", 0.8287, 0.162, 0.6337], ["N", 0.2082, 0.0839, 0.9067], ["O", 0.7132, 0.0264, 0.6935], ["O", 0.5003, 0.4969, 0.9611], ["Sn", 0.7535, 0.0369, 0.8815], ["N", 0.0059, 0.5093, 0.7473], ["O", 0.3858, 0.609, 0.8985], ["Sn", 0.4983, 0.0169, 0.8399], ["O", 0.0149, 0.7722, 0.7936], ["Sn", 0.6785, 0.6934, 0.6568], ["N", 0.3489, 0.1768, 0.6377], ["N", 0.7956, 0.4579, 0.8033], ["N", 0.6115, 0.9979, 0.8062], ["O", 0.6699, 0.3607, 0.6346], ["Sn", 0.6516, 0.4818, 0.9364], ["Hf", 0.0148, 0.6734, 0.9331], ["Sn", 0.1646, 0.125, 0.9445], ["O", 0.7206, 0.177, 0.8592], ["O", 0.6558, 0.9115, 0.9151], ["N", 0.5017, 0.5344, 0.6371], ["O", 0.6018, 0.9155, 0.7449], ["Sn", 0.9872, 0.324, 0.941], ["O", 0.8224, 0.1776, 0.9625], ["Sn", 0.4702, 0.2148, 0.7626], ["O", 0.2986, 0.732, 0.7531], ["Sn", 0.4636, 0.8802, 0.7751], ["O", 0.9672, 0.6703, 0.6843], ["N", 0.89, 0.9776, 0.8927], ["Sn", 0.0126, 0.8453, 0.6559], ["Sn", 0.4082, 0.5189, 0.7745], ["O", 0.4617, 0.3558, 0.8577], ["O", 0.5886, 0.6154, 0.8411], ["N", 0.1566, 0.3059, 0.9586], ["Sn", 0.5031, 0.8257, 0.9435], ["O", 0.9731, 0.476, 0.6337], ["N", 0.4085, 0.605, 0.7099], ["Sn", 0.3878, 0.1912, 0.885], ["O", 0.9916, 0.2038, 0.739], ["O", 0.3736, 0.9992, 0.76], ["Hf", 0.8063, 0.837, 0.9289], ["O", 0.0283, 0.012, 0.6337], ["Sn", 0.8868, 0.0303, 0.7093], ["Sn", 0.9097, 0.8656, 0.7775], ["O", 0.199, 0.081, 0.8508], ["N", 0.4779, 0.3819, 0.7861], ["O", 0.0952, 0.8256, 0.7355], ["N", 0.3698, 0.893, 0.6946], ["N", 0.8567, 0.8838, 0.7384], ["O", 0.51, 0.9819, 0.6343], ["N", 0.3399, 0.6476, 0.9576], ["Sn", 0.5974, 0.4158, 0.8229], ["O", 0.6713, 0.8199, 0.9623], ["O", 0.7471, 0.4934, 0.8562], ["N", 0.1573, 0.824, 0.6342]]}, "structure_after_r2scan": {"lattice_angstrom": [[9.567, 5.524, 0.0], [-9.567, 5.524, 0.0], [0.0, 0.0, 47.176]], "sites_fractional": [["Ga", 0.0009, 0.5016, 0.5951], ["Ga", 0.1655, 0.8353, 0.5943], ["Ga", 0.0046, 0.0055, 0.594], ["Ga", 0.1676, 0.3361, 0.5968], ["Ga", 0.3319, 0.6664, 0.5961], ["Ga", 0.3376, 0.1708, 0.5968], ["Ga", 0.5003, 0.5085, 0.5962], ["Ga", 0.6727, 0.8374, 0.5917], ["Ga", 0.5018, 0.0021, 0.5939], ["Ga", 0.6679, 0.339, 0.5949], ["Ga", 0.8349, 0.6695, 0.5938], ["Ga", 0.8362, 0.1708, 0.5937], ["N", 0.1678, 0.6676, 0.5814], ["N", 0.336, 0.0029, 0.5814], ["N", 0.1714, 0.1723, 0.5815], ["N", 0.3328, 0.5028, 0.5819], ["N", 0.5003, 0.8331, 0.5815], ["N", 0.502, 0.3406, 0.5818], ["N", 0.6679, 0.668, 0.5806], ["N", 0.8387, 0.0066, 0.5801], ["N", 0.6676, 0.1704, 0.5817], ["N", 0.8356, 0.5033, 0.581], ["N", 0.9999, 0.8364, 0.5806], ["N", 0.0023, 0.3361, 0.5813], ["Ga", 0.1669, 0.6665, 0.54], ["Ga", 0.3336, 0.001, 0.54], ["Ga", 0.168, 0.1682, 0.5403], ["Ga", 0.333, 0.5001, 0.5403], ["Ga", 0.4989, 0.8326, 0.5397], ["Ga", 0.4998, 0.3343, 0.5404], ["Ga", 0.6664, 0.6656, 0.5394], ["Ga", 0.835, 0.0015, 0.5391], ["Ga", 0.6668, 0.1674, 0.5398], ["Ga", 0.8338, 0.5003, 0.5398], ["Ga", 0.0, 0.8338, 0.5395], ["Ga", 0.0011, 0.334, 0.54], ["N", 0.0, 0.5, 0.5261], ["N", 0.1667, 0.8333, 0.5261], ["N", 0.0, 0.0, 0.5261], ["N", 0.1667, 0.3333, 0.5261], ["N", 0.3333, 0.6667, 0.5261], ["N", 0.3333, 0.1667, 0.5261], ["N", 0.5, 0.5, 0.5261], ["N", 0.6667, 0.8333, 0.5261], ["N", 0.5, 0.0, 0.5261], ["N", 0.6667, 0.3333, 0.5261], ["N", 0.8333, 0.6667, 0.5261], ["N", 0.8333, 0.1667, 0.5261], ["Ga", 0.0, 0.5, 0.4846], ["Ga", 0.1667, 0.8333, 0.4846], ["Ga", 0.0, 0.0, 0.4846], ["Ga", 0.1667, 0.3333, 0.4846], ["Ga", 0.3333, 0.6667, 0.4846], ["Ga", 0.3333, 0.1667, 0.4846], ["Ga", 0.5, 0.5, 0.4846], ["Ga", 0.6667, 0.8333, 0.4846], ["Ga", 0.5, 0.0, 0.4846], ["Ga", 0.6667, 0.3333, 0.4846], ["Ga", 0.8333, 0.6667, 0.4846], ["Ga", 0.8333, 0.1667, 0.4846], ["N", 0.1667, 0.6667, 0.4711], ["N", 0.3333, 1.0, 0.4711], ["N", 0.1667, 0.1667, 0.4711], ["N", 0.3333, 0.5, 0.4711], ["N", 0.5, 0.8333, 0.4711], ["N", 0.5, 0.3333, 0.4711], ["N", 0.6667, 0.6667, 0.4711], ["N", 0.8333, 1.0, 0.4711], ["N", 0.6667, 0.1667, 0.4711], ["N", 0.8333, 0.5, 0.4711], ["N", 0.0, 0.8333, 0.4711], ["N", 1.0, 0.3333, 0.4711], ["Ga", 0.1667, 0.6667, 0.4296], ["Ga", 0.3333, 1.0, 0.4296], ["Ga", 0.1667, 0.1667, 0.4296], ["Ga", 0.3333, 0.5, 0.4296], ["Ga", 0.5, 0.8333, 0.4296], ["Ga", 0.5, 0.3333, 0.4296], ["Ga", 0.6667, 0.6667, 0.4296], ["Ga", 0.8333, 1.0, 0.4296], ["Ga", 0.6667, 0.1667, 0.4296], ["Ga", 0.8333, 0.5, 0.4296], ["Ga", 0.0, 0.8333, 0.4296], ["Ga", 1.0, 0.3333, 0.4296], ["N", 0.0, 0.5, 0.416], ["N", 0.1667, 0.8333, 0.416], ["N", 0.0, 0.0, 0.416], ["N", 0.1667, 0.3333, 0.416], ["N", 0.3333, 0.6667, 0.416], ["N", 0.3333, 0.1667, 0.416], ["N", 0.5, 0.5, 0.416], ["N", 0.6667, 0.8333, 0.416], ["N", 0.5, 0.0, 0.416], ["N", 0.6667, 0.3333, 0.416], ["N", 0.8333, 0.6667, 0.416], ["N", 0.8333, 0.1667, 0.416], ["Ga", 0.0, 0.5, 0.3745], ["Ga", 0.1667, 0.8333, 0.3745], ["Ga", 0.0, 0.0, 0.3745], ["Ga", 0.1667, 0.3333, 0.3745], ["Ga", 0.3333, 0.6667, 0.3745], ["Ga", 0.3333, 0.1667, 0.3745], ["Ga", 0.5, 0.5, 0.3745], ["Ga", 0.6667, 0.8333, 0.3745], ["Ga", 0.5, 0.0, 0.3745], ["Ga", 0.6667, 0.3333, 0.3745], ["Ga", 0.8333, 0.6667, 0.3745], ["Ga", 0.8333, 0.1667, 0.3745], ["N", 0.1667, 0.6667, 0.361], ["N", 0.3333, 1.0, 0.361], ["N", 0.1667, 0.1667, 0.361], ["N", 0.3333, 0.5, 0.361], ["N", 0.5, 0.8333, 0.361], ["N", 0.5, 0.3333, 0.361], ["N", 0.6667, 0.6667, 0.361], ["N", 0.8333, 1.0, 0.361], ["N", 0.6667, 0.1667, 0.361], ["N", 0.8333, 0.5, 0.361], ["N", 0.0, 0.8333, 0.361], ["N", 1.0, 0.3333, 0.361], ["H", 0.3333, 1.0, 0.3393], ["H", 0.1667, 0.1667, 0.3393], ["H", 0.3333, 0.5, 0.3393], ["H", 0.5, 0.8333, 0.3393], ["H", 0.6667, 0.6667, 0.3393], ["H", 0.6667, 0.1667, 0.3393], ["H", 0.8333, 0.5, 0.3393], ["H", 0.0, 0.8333, 0.3393], ["H", 1.0, 0.3333, 0.3393], ["Ga", 0.0008, 0.5007, 0.9996], ["Ga", 0.1654, 0.8311, 0.9998], ["Ga", 0.9916, 0.992, 0.0001], ["Ga", 0.1647, 0.3253, 0.9999], ["Ga", 0.3311, 0.6599, 0.9982], ["Ga", 0.3353, 0.1643, 0.0019], ["Ga", 0.4993, 0.4955, 0.9997], ["Ga", 0.6651, 0.8277, 0.0008], ["Ga", 0.498, 0.9981, 0.9986], ["Ga", 0.6656, 0.334, 0.001], ["Ga", 0.8322, 0.6648, 0.9982], ["Ga", 0.8291, 0.1645, 0.0016], ["N", 0.168, 0.6641, 0.0132], ["N", 0.3327, 0.9952, 0.0138], ["N", 0.1608, 0.1584, 0.0136], ["N", 0.3309, 0.4935, 0.0129], ["N", 0.4976, 0.8295, 0.0126], ["N", 0.4993, 0.3327, 0.0149], ["N", 0.6661, 0.6619, 0.0134], ["N", 0.8297, 0.9974, 0.0137], ["N", 0.6629, 0.1644, 0.014], ["N", 0.836, 0.5022, 0.0134], ["N", 0.9958, 0.8296, 0.0134], ["N", 0.0002, 0.3322, 0.013], ["Ga", 0.1673, 0.6664, 0.0545], ["Ga", 0.3335, 0.9989, 0.0549], ["Ga", 0.1656, 0.1655, 0.055], ["Ga", 0.3333, 0.4995, 0.0546], ["Ga", 0.4992, 0.833, 0.0543], ["Ga", 0.5001, 0.3338, 0.0555], ["Ga", 0.667, 0.6656, 0.0548], ["Ga", 0.8331, 0.9996, 0.0552], ["Ga", 0.6653, 0.1661, 0.0551], ["Ga", 0.8342, 0.5011, 0.0547], ["Ga", 0.9992, 0.8325, 0.0547], ["Ga", 0.0006, 0.334, 0.0548], ["N", 0.0, 0.5, 0.0686], ["N", 0.1667, 0.8333, 0.0686], ["N", 0.0, 0.0, 0.0686], ["N", 0.1667, 0.3333, 0.0686], ["N", 0.3333, 0.6667, 0.0686], ["N", 0.3333, 0.1667, 0.0686], ["N", 0.5, 0.5, 0.0686], ["N", 0.6667, 0.8333, 0.0686], ["N", 0.5, 0.0, 0.0686], ["N", 0.6667, 0.3333, 0.0686], ["N", 0.8333, 0.6667, 0.0686], ["N", 0.8333, 0.1667, 0.0686], ["Ga", 0.0, 0.5, 0.1101], ["Ga", 0.1667, 0.8333, 0.1101], ["Ga", 0.0, 0.0, 0.1101], ["Ga", 0.1667, 0.3333, 0.1101], ["Ga", 0.3333, 0.6667, 0.1101], ["Ga", 0.3333, 0.1667, 0.1101], ["Ga", 0.5, 0.5, 0.1101], ["Ga", 0.6667, 0.8333, 0.1101], ["Ga", 0.5, 0.0, 0.1101], ["Ga", 0.6667, 0.3333, 0.1101], ["Ga", 0.8333, 0.6667, 0.1101], ["Ga", 0.8333, 0.1667, 0.1101], ["N", 0.1667, 0.6667, 0.1237], ["N", 0.3333, 1.0, 0.1237], ["N", 0.1667, 0.1667, 0.1237], ["N", 0.3333, 0.5, 0.1237], ["N", 0.5, 0.8333, 0.1237], ["N", 0.5, 0.3333, 0.1237], ["N", 0.6667, 0.6667, 0.1237], ["N", 0.8333, 1.0, 0.1237], ["N", 0.6667, 0.1667, 0.1237], ["N", 0.8333, 0.5, 0.1237], ["N", 0.0, 0.8333, 0.1237], ["N", 1.0, 0.3333, 0.1237], ["Ga", 0.1667, 0.6667, 0.1652], ["Ga", 0.3333, 1.0, 0.1652], ["Ga", 0.1667, 0.1667, 0.1652], ["Ga", 0.3333, 0.5, 0.1652], ["Ga", 0.5, 0.8333, 0.1652], ["Ga", 0.5, 0.3333, 0.1652], ["Ga", 0.6667, 0.6667, 0.1652], ["Ga", 0.8333, 1.0, 0.1652], ["Ga", 0.6667, 0.1667, 0.1652], ["Ga", 0.8333, 0.5, 0.1652], ["Ga", 0.0, 0.8333, 0.1652], ["Ga", 1.0, 0.3333, 0.1652], ["N", 0.0, 0.5, 0.1787], ["N", 0.1667, 0.8333, 0.1787], ["N", 0.0, 0.0, 0.1787], ["N", 0.1667, 0.3333, 0.1787], ["N", 0.3333, 0.6667, 0.1787], ["N", 0.3333, 0.1667, 0.1787], ["N", 0.5, 0.5, 0.1787], ["N", 0.6667, 0.8333, 0.1787], ["N", 0.5, 0.0, 0.1787], ["N", 0.6667, 0.3333, 0.1787], ["N", 0.8333, 0.6667, 0.1787], ["N", 0.8333, 0.1667, 0.1787], ["Ga", 0.0, 0.5, 0.2202], ["Ga", 0.1667, 0.8333, 0.2202], ["Ga", 0.0, 0.0, 0.2202], ["Ga", 0.1667, 0.3333, 0.2202], ["Ga", 0.3333, 0.6667, 0.2202], ["Ga", 0.3333, 0.1667, 0.2202], ["Ga", 0.5, 0.5, 0.2202], ["Ga", 0.6667, 0.8333, 0.2202], ["Ga", 0.5, 0.0, 0.2202], ["Ga", 0.6667, 0.3333, 0.2202], ["Ga", 0.8333, 0.6667, 0.2202], ["Ga", 0.8333, 0.1667, 0.2202], ["N", 0.1667, 0.6667, 0.2338], ["N", 0.3333, 1.0, 0.2338], ["N", 0.1667, 0.1667, 0.2338], ["N", 0.3333, 0.5, 0.2338], ["N", 0.5, 0.8333, 0.2338], ["N", 0.5, 0.3333, 0.2338], ["N", 0.6667, 0.6667, 0.2338], ["N", 0.8333, 1.0, 0.2338], ["N", 0.6667, 0.1667, 0.2338], ["N", 0.8333, 0.5, 0.2338], ["N", 0.0, 0.8333, 0.2338], ["N", 1.0, 0.3333, 0.2338], ["H", 0.3333, 1.0, 0.2554], ["H", 0.1667, 0.1667, 0.2554], ["H", 0.3333, 0.5, 0.2554], ["H", 0.5, 0.8333, 0.2554], ["H", 0.6667, 0.6667, 0.2554], ["H", 0.6667, 0.1667, 0.2554], ["H", 0.8333, 0.5, 0.2554], ["H", 0.0, 0.8333, 0.2554], ["H", 1.0, 0.3333, 0.2554], ["N", 0.1612, 0.339, 0.6376], ["Sn", 0.6777, 0.9884, 0.6539], ["N", 0.9465, 0.2586, 0.8086], ["O", 0.8186, 0.2355, 0.9107], ["O", 0.7819, 0.5988, 0.7427], ["O", 0.8204, 0.8626, 0.8138], ["N", 0.4822, 0.7121, 0.7904], ["O", 0.1514, 0.9979, 0.6851], ["O", 0.3276, 0.9162, 0.8161], ["O", 0.0184, 0.1667, 0.6816], ["N", 0.3439, 0.4984, 0.7287], ["O", 0.8518, 0.3525, 0.6826], ["O", 0.428, 0.0448, 0.8746], ["Sn", 0.3318, 0.4789, 0.9369], ["O", 0.1153, 0.6242, 0.8076], ["Sn", 0.7897, 0.3713, 0.8814], ["O", 0.5665, 0.2167, 0.8196], ["Sn", 0.9459, 0.613, 0.8308], ["Sn", 0.6469, 0.1799, 0.9404], ["O", 0.3377, 0.3355, 0.6805], ["O", 0.5935, 0.2859, 0.9051], ["Sn", 0.1925, 0.5696, 0.8828], ["O", 0.1306, 0.4106, 0.9096], ["O", 0.136, 0.4618, 0.6872], ["Sn", 0.5009, 0.3566, 0.6553], ["Sn", 0.2776, 0.985, 0.7167], ["Sn", 0.9844, 0.3165, 0.6599], ["O", 0.1361, 0.8103, 0.9622], ["O", 0.8366, 0.6762, 0.6338], ["N", 0.6708, 0.3432, 0.9618], ["O", 0.967, 0.807, 0.9121], ["Sn", 0.1772, 0.964, 0.8182], ["Sn", 0.1221, 0.4521, 0.8173], ["O", 0.8451, 0.5077, 0.9139], ["N", 0.1134, 0.0548, 0.7868], ["Hf", 0.8377, 0.4934, 0.6614], ["O", 0.9954, 0.4902, 0.8594], ["N", 0.8459, 0.8378, 0.6822], ["Sn", 0.8171, 0.4538, 0.7576], ["O", 0.5597, 0.7985, 0.6731], ["Sn", 0.6238, 0.8054, 0.8215], ["N", 0.2079, 0.4125, 0.7819], ["Sn", 0.1809, 0.1702, 0.6586], ["O", 0.1626, 0.7006, 0.9044], ["Sn", 0.0567, 0.9532, 0.8801], ["O", 0.6668, 0.5061, 0.6784], ["O", 0.4029, 0.3881, 0.908], ["Sn", 0.1282, 0.4287, 0.7308], ["Sn", 0.0617, 0.2057, 0.7812], ["O", 0.0093, 0.5021, 0.9592], ["Sn", 0.5049, 0.5459, 0.8785], ["O", 0.5902, 0.8947, 0.857], ["Sn", 0.3201, 0.5048, 0.6647], ["O", 0.382, 0.1878, 0.7245], ["O", 0.041, 0.8108, 0.8481], ["Sn", 0.3184, 0.8376, 0.6531], ["O", 0.3346, 0.1652, 0.9638], ["O", 0.974, 0.9834, 0.9591], ["O", 0.8239, 0.6638, 0.9575], ["N", 0.5087, 0.9954, 0.9576], ["Hf", 0.136, 0.7081, 0.7654], ["O", 0.2604, 0.5174, 0.8488], ["O", 0.6618, 0.6349, 0.9097], ["O", 0.7125, 0.8561, 0.63], ["Sn", 0.4639, 0.7931, 0.7112], ["Sn", 0.7478, 0.2262, 0.801], ["N", 0.6798, 0.2458, 0.7596], ["Sn", 0.8992, 0.7489, 0.7161], ["O", 0.3198, 0.6661, 0.637], ["O", 0.8279, 0.1614, 0.6337], ["N", 0.2124, 0.0817, 0.9067], ["O", 0.7412, 0.0659, 0.6917], ["O", 0.502, 0.4918, 0.9598], ["Sn", 0.7585, 0.0403, 0.8811], ["N", 0.0197, 0.522, 0.7471], ["O", 0.3948, 0.6244, 0.8997], ["Sn", 0.5077, 0.0242, 0.8395], ["O", 0.0186, 0.7744, 0.7923], ["Sn", 0.672, 0.6942, 0.659], ["N", 0.3489, 0.1793, 0.6366], ["N", 0.8042, 0.465, 0.8023], ["N", 0.6222, 0.0048, 0.8053], ["O", 0.6698, 0.3627, 0.634], ["Sn", 0.6628, 0.4838, 0.9362], ["Hf", 0.0233, 0.6804, 0.9331], ["Sn", 0.1657, 0.1241, 0.9442], ["O", 0.7301, 0.1843, 0.8586], ["O", 0.6592, 0.9101, 0.9141], ["N", 0.5001, 0.5338, 0.6376], ["O", 0.6008, 0.9162, 0.7391], ["Sn", 0.9896, 0.3284, 0.9409], ["O", 0.8256, 0.1801, 0.9623], ["Sn", 0.479, 0.2176, 0.7617], ["O", 0.3124, 0.7386, 0.7498], ["Sn", 0.4842, 0.8909, 0.7731], ["O", 0.9687, 0.6734, 0.6839], ["N", 0.8941, 0.9787, 0.8922], ["Sn", 0.0094, 0.8433, 0.6561], ["Sn", 0.4164, 0.5208, 0.7711], ["O", 0.4686, 0.3628, 0.8568], ["O", 0.5936, 0.625, 0.8412], ["N", 0.1568, 0.3057, 0.958], ["Sn", 0.5033, 0.8233, 0.942], ["O", 0.9724, 0.474, 0.6337], ["N", 0.4152, 0.5894, 0.7065], ["Sn", 0.3893, 0.1987, 0.8846], ["O", 0.9998, 0.2114, 0.7395], ["O", 0.3787, 0.9992, 0.7598], ["Hf", 0.8076, 0.8365, 0.9285], ["O", 0.0284, 0.0098, 0.6331], ["Sn", 0.8813, 0.0341, 0.7108], ["Sn", 0.9227, 0.8804, 0.7788], ["O", 0.2063, 0.0888, 0.8512], ["N", 0.4918, 0.3896, 0.784], ["O", 0.1003, 0.8264, 0.7352], ["N", 0.3646, 0.8904, 0.6937], ["N", 0.8685, 0.8904, 0.7391], ["O", 0.5079, 0.9799, 0.6343], ["N", 0.3427, 0.6478, 0.9577], ["Sn", 0.6041, 0.4218, 0.822], ["O", 0.671, 0.8181, 0.9615], ["O", 0.7564, 0.499, 0.8553], ["N", 0.1549, 0.8236, 0.6337]]}, "definitions": "The barrier for holes is the channel's valence edge less the insulator's, and that for electrons is the insulator's conduction edge less the channel's. By our own rule, the glass's valence edge passes over one filled level for every 20 anions, which in oxides usually puts it 0.2 to 0.7 eV under the highest, and with nitrogen can put it further. Its conduction edge passes over up to as many empty levels that are spread over fewer than ten atoms.", "notes_on_the_results": {"known_limit": "Against 12 measured cases on GaN and SiC, ten of this method's conduction edges were within about 0.8 eV, as often high as low. MgO's was about 3 eV too low, and that of an oxide of Al and Ti 1.5 eV too high. So a change in the barrier for electrons between insulators was no better than predicting none. "}, "run_times": ["r²SCAN and HSE06 on the channel's crystal (4 atoms): 11 s on 16 vCPUs (Intel Xeon).", "melt, quench and vibrations of the glass with PET-MAD, 6 runs (112 atoms): 2,591 to 2,926 s each on 4 vCPUs (AMD EPYC).", "r²SCAN relaxation of the glass in the DFT code, 6 runs (112 atoms): 140 to 654 s each on 16 vCPUs (AMD EPYC, Intel Xeon).", "levels of the glass in the DFT code, once with HSE06 and twice with dielectric-dependent PBE0, 5 runs (112 atoms): 381 to 610 s each on 16 vCPUs (AMD EPYC, Intel Xeon).", "melt and quench of the insulator on the channel with PET-MAD, 10 runs (291 atoms): 1,044 to 2,365 s each on 16 vCPUs (AMD EPYC).", "r²SCAN relaxation of the stack in the DFT code, 10 runs (381 atoms): 440 to 945 s each on 16 vCPUs (AMD EPYC, Intel Xeon)."]}